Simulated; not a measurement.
{"material": "amorphous Al₀.₈La₀.₂O₀.₉₁N₀.₃₉ on InP", "family": "amorphous insulators on silicon, germanium and other cubic channels", "design": {"channel": "InP", "host": "Al", "guest": "La", "share": 0.2, "nitrogen": 0.3}, "what": "one cell of amorphous Al₀.₈La₀.₂O₀.₉₁N₀.₃₉", "formula": "Al40La10N20O45", "method": "Quenched from the melt with the learned potential PET-MAD, which also gave the vibrations, and relaxed with its cell in r²SCAN (our DFT code). The gap with vibrations is from one snapshot, so its difference from the gap at rest is noisy. A gap is at Γ. It passes over one filled level for every 20 anions, and up to as many empty ones that are spread over fewer than ten atoms. Our DFT code is version 0.2.0, and VASP is version 6.6.1, in our patched build r10. PET-MAD gives forces in two ways, as the gradient of its energy and by a quicker direct prediction, which needn't agree with it. This cell was quenched with the gradient, and the glasses in the method's own check against measurements with the direct forces. The optical permittivity is from r²SCAN in VASP.", "check_against_measurements": {"summary": "This method failed its check, against internal photoemission from one group on 12 channels and photoemission from seven groups on silicon. Between channels, a change in the insulator's conduction edge over the channel's valence edge was 0.68 eV off (root mean square), where 0.5 was allowed and predicting no change gives 0.70. A change of insulator was 0.69 eV off for electrons, against 0.64, and 0.87 for holes, against 0.92. Without silica, both were about twice as far off as predicting no change. Against internal photoemission, the conduction edges of insulators other than silica lay 0.5 eV too low on silicon, on average, and 0.5 eV too high on germanium. Barriers for holes were 0.7 eV too high on average, and Al₂O₃'s and HfO₂'s on silicon 0.9 to 2.3 eV too high. Nine of the alloy channels weren't compared, SiGe among them. The channel's gap, which the barrier for electrons subtracts, is unchecked, as are the density, the permittivity and the bonds.", "properties": {}}, "caveats": ["By our own rule, a cell is partly crystallised if its cations' strongest Bragg peak is over half a perfect crystal's. Glassy ones have 0.15 to 0.4 of it, and some lie between.", "The hybrid's gaps of these glasses can miss those of real films by about 2 eV either way. Silica's is 9.9 eV against a measured 8.9 (Afanas'ev and Stesmans, 2000)."], "quench_ps": 13.8, "partly_crystallised": false, "density_g_cm3": 3.842, "optical_permittivity_zz": 3.493, "gap_ev": {"r2scan": 3.254, "hse06": 4.077, "dielectric_dependent_pbe0": 5.101, "dielectric_dependent_pbe0_with_vibrations": 5.076}, "cations": {"Al": {"anions_around": 4.0, "median_bond_angstrom": 1.815}, "La": {"anions_around": 7.2, "median_bond_angstrom": 2.594}}, "largest_force_left_ev_angstrom": 0.029, "structure_from_learned_potential": {"lattice_angstrom": [[11.461, 0.0, 0.0], [0.0, 11.461, 0.0], [0.0, 0.0, 11.461]], "sites_fractional": [["Al", 0.2978, 0.1871, 0.9064], ["O", 0.6087, 0.8881, 0.3326], ["O", 0.9504, 0.8805, 0.2025], ["O", 0.2097, 0.7852, 0.2427], ["N", 0.4544, 0.5185, 0.7835], ["O", 0.0169, 0.1345, 0.4034], ["Al", 0.245, 0.4252, 0.4533], ["Al", 0.7427, 0.3375, 0.9068], ["N", 0.0808, 0.898, 0.7213], ["Al", 0.4817, 0.2666, 0.2963], ["N", 0.4529, 0.2159, 0.9055], ["O", 0.7755, 0.6986, 0.8147], ["Al", 0.5443, 0.2251, 0.782], ["Al", 0.354, 0.8395, 0.2578], ["La", 0.9001, 0.8427, 0.8782], ["O", 0.8016, 0.4817, 0.9071], ["O", 0.6405, 0.3465, 0.7877], ["Al", 0.1516, 0.867, 0.8683], ["La", 0.6617, 0.968, 0.6472], ["O", 0.7738, 0.8133, 0.5541], ["Al", 0.6309, 0.7555, 0.8342], ["Al", 0.9642, 0.1748, 0.257], ["N", 0.5157, 0.4486, 0.0515], ["O", 0.0958, 0.7211, 0.8825], ["Al", 0.5117, 0.2837, 0.0331], ["Al", 0.9245, 0.7286, 0.1957], ["O", 0.045, 0.1781, 0.6585], ["N", 0.59, 0.0365, 0.0677], ["O", 0.9759, 0.5481, 0.7497], ["N", 0.3754, 0.3468, 0.3885], ["O", 0.4962, 0.9751, 0.7941], ["N", 0.8344, 0.0393, 0.0122], ["La", 0.8257, 0.9132, 0.3834], ["O", 0.2617, 0.2927, 0.7649], ["Al", 0.3178, 0.4396, 0.7518], ["Al", 0.5533, 0.7428, 0.3596], ["O", 0.5827, 0.7579, 0.6896], ["N", 0.0654, 0.0845, 0.1731], ["O", 0.8643, 0.2561, 0.8593], ["Al", 0.1436, 0.6932, 0.3545], ["Al", 0.1488, 0.0896, 0.0383], ["O", 0.9115, 0.6818, 0.0466], ["Al", 0.7291, 0.1269, 0.107], ["N", 0.2453, 0.1216, 0.5307], ["N", 0.1538, 0.2417, 0.9778], ["N", 0.3644, 0.9814, 0.3401], ["Al", 0.1108, 0.3499, 0.0953], ["Al", 0.4381, 0.3403, 0.5353], ["O", 0.7465, 0.0613, 0.4883], ["O", 0.2813, 0.0748, 0.7856], ["Al", 0.5892, 0.0189, 0.9086], ["Al", 0.7121, 0.445, 0.5087], ["Al", 0.3474, 0.9964, 0.509], ["Al", 0.727, 0.597, 0.2717], ["O", 0.1118, 0.3525, 0.4775], ["Al", 0.589, 0.4694, 0.7093], ["N", 0.5405, 0.711, 0.9516], ["O", 0.0154, 0.4562, 0.018], ["Al", 0.3964, 0.7775, 0.9907], ["Al", 0.827, 0.5614, 0.7722], ["Al", 0.4716, 0.5615, 0.945], ["O", 0.6862, 0.8931, 0.8832], ["Al", 0.1625, 0.8231, 0.6066], ["O", 0.3425, 0.6336, 0.0233], ["O", 0.4441, 0.2059, 0.1584], ["O", 0.7703, 0.5454, 0.4088], ["O", 0.5665, 0.4159, 0.5604], ["N", 0.8063, 0.1329, 0.2544], ["O", 0.2178, 0.4493, 0.147], ["N", 0.6821, 0.2754, 0.0436], ["N", 0.7887, 0.4957, 0.167], ["O", 0.1866, 0.6762, 0.65], ["N", 0.423, 0.871, 0.1187], ["O", 0.4536, 0.2286, 0.649], ["O", 0.0131, 0.3151, 0.2139], ["La", 0.0519, 0.3416, 0.8184], ["Al", 0.6579, 0.4093, 0.1362], ["N", 0.3178, 0.8757, 0.6138], ["La", 0.404, 0.5149, 0.2243], ["Al", 0.9648, 0.9893, 0.092], ["Al", 0.7318, 0.1822, 0.3904], ["O", 0.5017, 0.0076, 0.5293], ["O", 0.6664, 0.1219, 0.8158], ["La", 0.3925, 0.6751, 0.5846], ["La", 0.9525, 0.4518, 0.347], ["O", 0.5812, 0.6701, 0.4866], ["O", 0.196, 0.5025, 0.8197], ["O", 0.5746, 0.1576, 0.3574], ["O", 0.7848, 0.7407, 0.2592], ["O", 0.3017, 0.0703, 0.0261], ["O", 0.4028, 0.7338, 0.3597], ["O", 0.2285, 0.5702, 0.4042], ["O", 0.3064, 0.8434, 0.8757], ["Al", 0.4313, 0.045, 0.1072], ["Al", 0.8763, 0.5272, 0.0393], ["O", 0.8741, 0.0232, 0.7573], ["N", 0.0232, 0.6306, 0.2696], ["La", 0.6368, 0.8313, 0.1062], ["N", 0.7268, 0.5385, 0.65], ["Al", 0.0173, 0.039, 0.7089], ["O", 0.3243, 0.4394, 0.5928], ["Al", 0.5227, 0.0117, 0.3773], ["Al", 0.8194, 0.1116, 0.8707], ["Al", 0.6897, 0.6904, 0.5928], ["Al", 0.3003, 0.176, 0.6698], ["N", 0.072, 0.9578, 0.9703], ["O", 0.1134, 0.8119, 0.4579], ["O", 0.5836, 0.6486, 0.2419], ["O", 0.5782, 0.3838, 0.2673], ["Al", 0.1111, 0.618, 0.7678], ["La", 0.1482, 0.9859, 0.329], ["O", 0.7744, 0.3163, 0.4539], ["Al", 0.1045, 0.2012, 0.5137], ["Al", 0.3548, 0.9382, 0.76], ["La", 0.1431, 0.6231, 0.0703]]}, "structure_after_r2scan": {"lattice_angstrom": [[11.582, 0.09, -0.157], [0.09, 11.385, -0.01], [-0.157, -0.01, 11.372]], "sites_fractional": [["Al", 0.2967, 0.1881, 0.9072], ["O", 0.609, 0.8859, 0.3365], ["O", 0.9562, 0.8828, 0.2049], ["O", 0.2116, 0.7822, 0.2384], ["N", 0.4526, 0.5189, 0.7815], ["O", 0.0166, 0.1342, 0.4047], ["Al", 0.2473, 0.4246, 0.4488], ["Al", 0.7436, 0.3368, 0.9094], ["N", 0.0799, 0.9013, 0.7159], ["Al", 0.4852, 0.2669, 0.2965], ["N", 0.4512, 0.2146, 0.9068], ["O", 0.7727, 0.6962, 0.8179], ["Al", 0.542, 0.2266, 0.7851], ["Al", 0.354, 0.8392, 0.2541], ["La", 0.8986, 0.8409, 0.8766], ["O", 0.8037, 0.4801, 0.9077], ["O", 0.6383, 0.3461, 0.791], ["Al", 0.1485, 0.8688, 0.8651], ["La", 0.6604, 0.9672, 0.6483], ["O", 0.7729, 0.8089, 0.5578], ["Al", 0.6294, 0.755, 0.835], ["Al", 0.9629, 0.1768, 0.2575], ["N", 0.5168, 0.4495, 0.0522], ["O", 0.0929, 0.7226, 0.8797], ["Al", 0.5132, 0.2839, 0.0337], ["Al", 0.9272, 0.7316, 0.1951], ["O", 0.0435, 0.1813, 0.6583], ["N", 0.5907, 0.0353, 0.0692], ["O", 0.9734, 0.549, 0.7465], ["N", 0.3772, 0.3469, 0.3853], ["O", 0.4938, 0.9712, 0.7961], ["N", 0.833, 0.0358, 0.0129], ["La", 0.8339, 0.9103, 0.3915], ["O", 0.2599, 0.294, 0.7646], ["Al", 0.3157, 0.4406, 0.751], ["Al", 0.5542, 0.7414, 0.36], ["O", 0.582, 0.7581, 0.6883], ["N", 0.0648, 0.0899, 0.1708], ["O", 0.8637, 0.2541, 0.8624], ["Al", 0.1456, 0.6943, 0.3517], ["Al", 0.1475, 0.0909, 0.0363], ["O", 0.9105, 0.684, 0.0458], ["Al", 0.7298, 0.1245, 0.1081], ["N", 0.2458, 0.1222, 0.5297], ["N", 0.1533, 0.2444, 0.9776], ["N", 0.3643, 0.9799, 0.34], ["Al", 0.1102, 0.3498, 0.0985], ["Al", 0.4383, 0.3393, 0.5352], ["O", 0.7498, 0.0579, 0.4906], ["O", 0.2811, 0.0751, 0.7854], ["Al", 0.5888, 0.0177, 0.9089], ["Al", 0.7087, 0.4443, 0.5081], ["Al", 0.3478, 0.9954, 0.5083], ["Al", 0.7317, 0.5997, 0.2726], ["O", 0.1157, 0.3536, 0.4757], ["Al", 0.5874, 0.469, 0.7097], ["N", 0.5387, 0.7119, 0.9508], ["O", 0.0154, 0.4576, 0.0199], ["Al", 0.396, 0.779, 0.9899], ["Al", 0.8263, 0.5596, 0.7731], ["Al", 0.4709, 0.5624, 0.9443], ["O", 0.6861, 0.8922, 0.882], ["Al", 0.1614, 0.8244, 0.6034], ["O", 0.3437, 0.6348, 0.0234], ["O", 0.447, 0.2062, 0.1575], ["O", 0.7715, 0.5459, 0.412], ["O", 0.5652, 0.4146, 0.5596], ["N", 0.8078, 0.1338, 0.2564], ["O", 0.219, 0.4484, 0.1478], ["N", 0.6824, 0.2749, 0.0447], ["N", 0.7889, 0.497, 0.1667], ["O", 0.1825, 0.6762, 0.6472], ["N", 0.4245, 0.8736, 0.1178], ["O", 0.452, 0.2287, 0.6507], ["O", 0.0133, 0.3177, 0.2164], ["La", 0.0503, 0.3424, 0.8186], ["Al", 0.6589, 0.4098, 0.1384], ["N", 0.3163, 0.8737, 0.6117], ["La", 0.4072, 0.5166, 0.2238], ["Al", 0.9666, 0.9906, 0.0913], ["Al", 0.7331, 0.18, 0.3922], ["O", 0.5003, 0.0071, 0.5305], ["O", 0.6635, 0.1207, 0.8171], ["La", 0.3907, 0.6726, 0.5813], ["La", 0.9552, 0.4553, 0.3522], ["O", 0.579, 0.6649, 0.4873], ["O", 0.1944, 0.5032, 0.8185], ["O", 0.5764, 0.1551, 0.3596], ["O", 0.7905, 0.7429, 0.2593], ["O", 0.2996, 0.0722, 0.0273], ["O", 0.4057, 0.7292, 0.3528], ["O", 0.2332, 0.5731, 0.4051], ["O", 0.302, 0.8437, 0.8748], ["Al", 0.4329, 0.0458, 0.1048], ["Al", 0.8773, 0.5281, 0.0414], ["O", 0.872, 0.0249, 0.7549], ["N", 0.0249, 0.6293, 0.2689], ["La", 0.6379, 0.8301, 0.1074], ["N", 0.7236, 0.5354, 0.6516], ["Al", 0.0126, 0.0418, 0.7073], ["O", 0.3242, 0.4378, 0.5913], ["Al", 0.522, 0.0101, 0.3781], ["Al", 0.8174, 0.1102, 0.8707], ["Al", 0.6875, 0.6881, 0.5947], ["Al", 0.3014, 0.1768, 0.6705], ["N", 0.0708, 0.9594, 0.9689], ["O", 0.1105, 0.814, 0.4528], ["O", 0.5893, 0.65, 0.2413], ["O", 0.5813, 0.383, 0.2692], ["Al", 0.1082, 0.6189, 0.7639], ["La", 0.1504, 0.9887, 0.3263], ["O", 0.7726, 0.314, 0.4586], ["Al", 0.1054, 0.2018, 0.5147], ["Al", 0.3528, 0.937, 0.7604], ["La", 0.1447, 0.6229, 0.0682]]}, "run_times": ["r²SCAN and HSE06 on the channel's crystal in our DFT code (8 atoms): 28 s on 16 vCPUs (AMD EPYC).", "melt and quench of the insulator on the channel with PET-MAD, 10 runs (269 atoms): 971 to 1,706 s each on 16 vCPUs (AMD EPYC).", "r²SCAN relaxation of the stack in our DFT code, 10 runs (269 atoms): 377 to 1,032 s each on 16 vCPUs (AMD EPYC, Intel Xeon).", "melt, quench and vibrations of the glass with PET-MAD, on its energy's gradient, 6 runs (115 atoms): 3,341 to 3,827 s each on 4 vCPUs (AMD EPYC).", "r²SCAN relaxation of the glass in our DFT code, 6 runs (115 atoms): 119 to 414 s each on 16 vCPUs (Intel Xeon).", "levels of the glass in our DFT code, once with HSE06 and twice with dielectric-dependent PBE0, 6 runs (115 atoms): 262 to 504 s each on 16 vCPUs (AMD EPYC, Intel Xeon)."]}